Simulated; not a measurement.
{"material": "amorphous LaAlO₃", "defect": "O vacancy", "method": "These results are calculated by density functional theory, in the hybrid HSE06 unless a key names another functional. The film is modelled by 6 periodic cells, with no surface, which were chosen from 8 for a low energy and a wide gap. First the learned potential PET-MAD-S 1.6 quenched them from the melt at about 60 K/ps, with springs to keep hot anions from pairing. r²SCAN then aged each by keeping whichever of over 100 local disturbances lowered it, and r²SCAN+rVV10 relaxed it to zero stress. Plain r²SCAN then relaxed its atoms once more. Each site is a random O atom of a cell. The film only relaxes about the defect, and isn't melted or annealed with it. The search can move the defect by a bond or more, and to another place at each charge. Our plane-wave PAW DFT code relaxed each charge at fixed volume and spin, first in r²SCAN (500 eV) from distorted starts and from the neighbouring charges' structures, and then in HSE06 (450 eV) from the best of those, at the k-point (¼, ¼, ¼), with Γ too for the band edges. Spin–orbit coupling and zero-point motion are left out. Charged cells have Kumagai and Oba's correction, and vertical levels that of Gake et al., both in our own code, with the film's dielectric constants from perturbation theory in r²SCAN, at Γ in one to three of its cells.", "known_error": "In our tests, mostly on vacancies, H and main-group guests in oxides and nitrides, a site's thermodynamic level in HSE06 moved by 0.05 eV in VASP at the same structures (root mean square), by 0.2 in a cell four times as large, and by 0.2 with 60% more starts, which moved a mean of six sites by 0.1. Most hardly moved, and a few by 1 eV or more. Those starts moved HSE06's vertical levels by 0.4 eV, and formation energies in both HSE06 and r²SCAN by 0.2, apart from two sites in Si₃N₄. Where we compared them, HSE06's gaps of such cells lay from about 1.5 eV under measured ones (SiO₂ and AlN) to about 1 over (Nb₂O₅), so whether a level near an edge is in a real film's gap isn't settled.", "check_against_measurements": "In HSE06, eleven vertical levels in amorphous oxides were 0.9 eV from measured absorption, photoemission and detrapping energies (root mean square), which misses our bar of 0.6, though an absorption also has the attraction that these leave out. The error in a change was 1.2 eV, against 2.1 for predicting none. HSE06's thermodynamic levels in two silicate glasses failed against redox potentials in melts: under 80% of pairs were in order, and changes were worse than predicting none. A melt compensates each charge and these cells don't, and the errors follow the defect's charge, by about 1 eV for each unit.", "definitions": "A level is the Fermi level at which two relaxed charges are equal in energy, whatever barrier lies between them. A vertical level keeps the atoms of its first charge, and has no attraction between electron and hole. Each method's edges are its own highest filled and lowest empty levels of the same cell with nothing added. They can be tail states, and they and the film's own traps can lie on the miscoordinated atoms that a fast quench leaves. U is the level at which a charge gains an electron less that at which it loses one. It is given only at sites where every carrier is on or beside the defect, so its mean needn't be the difference of the mean levels. A carrier counts as spread if under about half of it lies in a sphere of 15 atoms' volume. So small a cell can't hold a shallow, hydrogen-like state. A state with no unpaired electron is spin-restricted. Each method has its own state of each charge, which is the lowest that it found, except that one with a spread carrier has to be 0.7 eV lower to count, and one with a carrier trapped elsewhere 0.5 eV. Charges that weren't tried can be lower, as the film itself can trap further carriers. A bond is any contact within 0.45 Å of the covalent radii's sum that no third atom bridges at over 80°. Formation energies have the Fermi level at the method's own valence edge, and exchange atoms with O₂ molecules. They leave out what the glass itself gained, where undoing the defect shows a gain. That as first relaxed is of the vacancy where it was made, with no search. An atom's spin or share is that in its Voronoi cell.", "charges_tried": ["+2", "+1", "0", "−1", "−2"], "site": "2 of 6", "place_angstrom": [8.06, 9.93, 10.06], "bonds_of_the_O_that_was_there_in_r2scan": "Al at 1.74, Al at 1.78, La at 2.55, La at 2.74 Å", "the_host_cells_atoms_by_number_of_bonds_in_r2scan": {"Al": {"4": 21}, "La": {"6": 4, "7": 9, "8": 5, "9": 3}, "O": {"3": 17, "4": 43, "5": 3}}, "structure_before_relaxing_made_from_the_r2scan_host": {"lattice_angstrom": [[11.411, -0.065, 0.473], [-0.072, 11.292, -0.058], [0.481, -0.054, 11.593]], "positions_angstrom": {"Al1": [11.92, 5.52, 1.99], "Al2": [7.65, 8.76, 8.84], "Al3": [3.62, 9.73, 10.02], "Al4": [2.26, 4.85, 5.57], "Al5": [9.8, 1.09, 1.59], "Al6": [4.79, 3.87, 7.69], "Al7": [2.15, 7.43, 3.64], "Al8": [1.24, 0.4, 2.74], "Al9": [10.94, 6.61, 10.83], "Al10": [7.54, 11.59, 9.66], "Al11": [1.24, 2.41, 1.08], "Al12": [5.51, 10.56, 7.52], "Al13": [8.91, 5.59, 6.35], "Al14": [5.72, 2.47, 2.83], "Al15": [5.04, 7.95, 3.65], "Al16": [11.21, 4.38, 7.81], "Al17": [11.03, 9.11, 3.89], "Al18": [5.98, 10.92, 4.45], "Al19": [9.51, 6.64, 3.52], "Al20": [9.07, 0.08, 4.43], "Al21": [2.03, 7.95, 8.75], "La22": [8.03, 2.12, 7.08], "La23": [11.22, 7.58, 7.05], "La24": [10.89, 3.4, 4.6], "La25": [10.33, 2.48, 10.2], "La26": [11.61, 0.79, 6.89], "La27": [2.59, 9.81, 5.88], "La28": [4.68, 11.22, 0.88], "La29": [6.4, 4.93, 4.74], "La30": [2.49, 4.85, 9.91], "La31": [4.94, 7.1, 7.62], "La32": [2.52, 1.21, 9.29], "La33": [8.25, 9.52, 1.08], "La34": [7.91, 5.55, 9.33], "La35": [8.18, 4.66, 1.39], "La36": [7.71, 8.44, 5.52], "La37": [4.89, 7.22, 0.02], "La38": [5.85, 3.12, 10.69], "La39": [0.9, 8.65, 0.45], "La40": [3.65, 1.87, 5.25], "La41": [10.57, 10.08, 9.61], "La42": [3.56, 4.71, 2.23], "O43": [9.11, 0.75, 8.87], "O44": [8.82, 0.12, 2.7], "O45": [9.65, 6.81, 5.29], "O46": [10.56, 2.89, 7.22], "O47": [4.68, 3.48, 3.88], "O48": [9.83, 9.89, 4.88], "O49": [9.22, 5.48, -0.69], "O50": [0.68, 5.33, 6.11], "O51": [7.92, 3.22, 9.22], "O52": [4.08, 0.08, 10.56], "O53": [10.43, 5.29, 2.9], "O54": [11.34, 1.49, 2.53], "O55": [7.36, 6.26, 6.75], "O56": [5.52, 7.23, 5.2], "O57": [8.68, 4.12, 5.49], "O58": [3.75, 9.01, 11.64], "O59": [9.81, 11.26, 0.18], "O60": [1.78, 3.25, 4.93], "O61": [10.53, 8.25, 11.41], "O62": [6.6, 7.56, 9.55], "O63": [9.93, 1.41, 5.13], "O64": [9.84, 5.5, 7.81], "O65": [6.07, 9.25, 0.84], "O66": [1.69, 0.32, 4.42], "O67": [11.75, 6.11, 0.35], "O68": [5.41, 0.83, 3.42], "O69": [0.8, 8.3, 4.4], "O70": [10.1, 8.11, 2.78], "O71": [1.58, 6.9, 2.04], "O72": [3.97, 3.02, 9.0], "O73": [4.21, 9.69, 8.34], "O74": [3.37, 7.13, 9.54], "O75": [4.88, 10.88, 5.86], "O76": [2.4, 1.2, 1.7], "O77": [0.5, 7.11, 8.93], "O78": [2.4, 7.83, 7.04], "O79": [4.92, 2.62, 1.3], "O80": [9.18, 8.35, 8.1], "O81": [2.54, 0.83, 6.97], "O82": [7.84, 6.34, 3.25], "O83": [6.92, 0.94, 11.19], "O84": [3.41, 8.65, 3.8], "O85": [6.45, 0.52, 8.38], "O86": [5.79, 3.03, 6.52], "O87": [11.96, 4.01, 9.31], "O88": [1.6, 2.62, 10.98], "O89": [6.64, 9.19, 7.42], "O90": [9.86, 2.6, 12.53], "O91": [7.56, -0.02, 5.32], "O92": [5.54, 5.1, 8.67], "O93": [6.94, 5.09, 11.51], "O94": [2.67, 5.9, 4.26], "O95": [6.22, 9.33, 3.75], "O96": [4.9, 6.7, 2.41], "O97": [0.39, 9.89, 7.0], "O98": [1.85, 9.47, 9.71], "O99": [3.58, 5.05, -0.03], "O100": [11.72, 0.84, 9.28], "O101": [1.25, 4.02, 1.84], "O102": [11.96, 10.05, 2.72], "O103": [3.56, 4.73, 6.75], "O104": [7.18, 3.36, 3.02]}}, "gap_in_hse06_ev": 5.29, "gap_in_r2scan_ev": 4.23, "levels": [{"charges": "+2/+1", "above_valence_edge_in_hse06_ev": 4.11, "below_conduction_edge_in_hse06_ev": 1.19, "above_valence_edge_in_r2scan_ev": 3.16}, {"charges": "+1/0", "above_valence_edge_in_hse06_ev": 2.99, "below_conduction_edge_in_hse06_ev": 2.3, "above_valence_edge_in_r2scan_ev": 2.3}, {"charges": "0/−1", "above_valence_edge_in_hse06_ev": 5.07, "below_conduction_edge_in_hse06_ev": 0.22, "above_valence_edge_in_r2scan_ev": 4.24}, {"charges": "−1/−2", "above_valence_edge_in_hse06_ev": 4.38, "below_conduction_edge_in_hse06_ev": 0.92, "above_valence_edge_in_r2scan_ev": 3.74, "notes_on_hse06": ["Here a carrier lies mainly on the film's atoms beyond the defect's first neighbours at charge −2, in a trap that the film has anyway or that the defect made, or the defect has moved."]}, {"charges": "+2/0", "above_valence_edge_in_hse06_ev": 3.55, "below_conduction_edge_in_hse06_ev": 1.74, "above_valence_edge_in_r2scan_ev": 2.73}, {"charges": "0/−2", "above_valence_edge_in_hse06_ev": 4.72, "below_conduction_edge_in_hse06_ev": 0.57, "above_valence_edge_in_r2scan_ev": 3.99, "notes_on_hse06": ["Here a carrier lies mainly on the film's atoms beyond the defect's first neighbours at charge −2, in a trap that the film has anyway or that the defect made, or the defect has moved."]}], "vertical_levels": [{"from_charge": "+1", "to_charge": "+2", "above_valence_edge_in_hse06_ev": 1.83, "below_conduction_edge_in_hse06_ev": 3.46}, {"from_charge": "+1", "to_charge": "0", "above_valence_edge_in_hse06_ev": 5.0, "below_conduction_edge_in_hse06_ev": 0.3}, {"from_charge": "0", "to_charge": "+1", "above_valence_edge_in_hse06_ev": 1.44, "below_conduction_edge_in_hse06_ev": 3.85}, {"from_charge": "0", "to_charge": "−1", "above_valence_edge_in_hse06_ev": 5.81, "below_conduction_edge_in_hse06_ev": -0.52, "notes_on_hse06": ["Here it lies within the conduction band."]}, {"from_charge": "−1", "to_charge": "0", "above_valence_edge_in_hse06_ev": 4.18, "below_conduction_edge_in_hse06_ev": 1.11}], "u_by_charge_in_hse06_ev": {"+1": -1.11, "0": 2.08}, "neutral_formation_energy_as_first_relaxed_in_hse06_ev": 5.77, "neutral_formation_energy_as_first_relaxed_in_r2scan_ev": 6.05, "states_in_hse06": [{"charge": "+2", "unpaired_electrons": 0, "lowest_of_the_charges_tried_at_fermi_levels": "below 3.55 eV", "formation_energy_in_hse06_ev": -1.33, "formation_energy_in_r2scan_ev": 0.59, "correction_included_in_hse06_ev": 0.21, "unpaired_electrons_tried_in_either_method": [0], "starts": {"HSE06": 1, "r²SCAN": 11}, "largest_force_ev_per_angstrom": 0.026, "relaxed_positions_of_atoms_that_moved_over_0.15_angstrom": {"Al2": [7.73, 8.21, 8.31], "Al10": [7.48, 12.32, 9.5], "Al13": [8.83, 5.74, 6.49], "La22": [7.94, 2.18, 6.79], "La25": [10.44, 2.31, 10.28], "La33": [8.48, 9.48, 1.25], "La34": [7.93, 5.35, 9.45], "La36": [7.71, 8.54, 5.23], "La37": [5.09, 7.3, 0.02], "La38": [5.63, 3.2, 10.77], "La39": [1.12, 8.65, 0.45], "O43": [9.14, 0.44, 9.16], "O48": [9.92, 10.07, 4.96], "O49": [9.14, 5.7, -0.55], "O51": [7.86, 2.84, 9.29], "O55": [7.6, 6.82, 7.09], "O57": [8.33, 4.29, 5.74], "O58": [3.95, 9.03, 11.56], "O61": [10.73, 8.35, 11.55], "O63": [9.77, 1.57, 5.11], "O65": [6.37, 9.28, 0.63], "O70": [9.86, 8.2, 3.0], "O73": [4.38, 9.65, 8.31], "O80": [9.4, 8.47, 8.49], "O85": [6.49, 0.66, 8.2], "O86": [5.66, 2.96, 6.4], "O89": [6.8, 9.26, 7.26], "O92": [5.77, 5.03, 8.43]}}, {"charge": "+1", "unpaired_electrons": 1, "carriers": "on or beside the defect", "formation_energy_in_hse06_ev": 2.77, "formation_energy_in_r2scan_ev": 3.75, "correction_included_in_hse06_ev": 0.02, "atoms_with_most_spin": [{"atom": "Al2", "spin": 0.5, "from_where_the_vacancy_was_made_angstrom": 1.7, "bonds": "O at 1.74, O at 1.75, O at 1.80 Å"}], "unpaired_electrons_tried_in_either_method": [1], "starts": {"HSE06": 1, "r²SCAN": 22}, "largest_force_ev_per_angstrom": 0.033, "relaxed_positions_of_atoms_that_moved_over_0.15_angstrom": {"Al10": [7.46, 12.32, 9.48], "La22": [8.04, 2.13, 6.82], "La33": [8.4, 9.44, 1.23], "La38": [5.68, 3.25, 10.78], "O43": [9.13, 0.57, 8.96], "O51": [7.82, 2.87, 9.3], "O65": [6.24, 9.26, 0.74], "O83": [6.79, 0.97, 11.1], "O85": [6.44, 0.67, 8.2]}}, {"charge": "0", "unpaired_electrons": 0, "carriers": "on or beside the defect", "lowest_of_the_charges_tried_at_fermi_levels": "above 3.55 eV and below 4.72 eV", "formation_energy_in_hse06_ev": 5.77, "formation_energy_in_r2scan_ev": 6.05, "shortest_new_or_shortened_unbridged_contacts_between_the_films_cations": ["Al2–Al10 at 2.59 Å"], "unpaired_electrons_tried_in_either_method": [0, 2], "starts": {"HSE06": 1, "r²SCAN": 31}, "largest_force_ev_per_angstrom": 0.025, "relaxed_positions_of_atoms_that_moved_over_0.15_angstrom": {"Al2": [7.59, 8.92, 8.86], "Al10": [7.48, 11.42, 9.5], "La28": [4.85, 11.21, 0.76], "La33": [8.41, 9.46, 1.26], "La39": [1.06, 8.64, 0.46], "O49": [9.14, 5.74, -0.58], "O61": [10.69, 8.37, 11.5], "O65": [6.29, 9.27, 0.75], "O80": [9.19, 8.37, 8.33], "O83": [6.94, 0.9, 11.0], "O85": [6.42, 0.6, 8.21], "O88": [1.76, 2.63, 11.0]}}, {"charge": "−1", "unpaired_electrons": 1, "carriers": "on or beside the defect", "formation_energy_in_hse06_ev": 10.84, "formation_energy_in_r2scan_ev": 10.3, "correction_included_in_hse06_ev": 0.16, "shortest_new_or_shortened_unbridged_contacts_between_the_films_cations": ["Al2–Al10 at 2.53 Å"], "atoms_with_most_spin": [{"atom": "La33", "spin": 0.25, "from_where_the_vacancy_was_made_angstrom": 2.9, "bonds": "O at 2.24, O at 2.50, O at 2.51, O at 2.51, O at 2.74 Å"}, {"atom": "La41", "spin": 0.15, "from_where_the_vacancy_was_made_angstrom": 2.5, "bonds": "O at 2.37, O at 2.44, O at 2.50, O at 2.52, O at 2.64, O at 2.64, O at 2.89 Å"}, {"atom": "Al2", "spin": 0.15, "from_where_the_vacancy_was_made_angstrom": 1.6, "bonds": "O at 1.79, O at 1.80, O at 1.92, Al at 2.53 Å"}], "unpaired_electrons_tried_in_either_method": [1], "starts": {"HSE06": 2, "r²SCAN": 21}, "largest_force_ev_per_angstrom": 0.039, "relaxed_positions_of_atoms_that_moved_over_0.15_angstrom": {"Al2": [7.56, 8.96, 8.9], "Al9": [11.02, 6.72, 10.91], "Al10": [7.4, 11.41, 9.47], "La25": [10.18, 2.36, 10.16], "La28": [4.85, 11.21, 0.74], "La33": [8.43, 9.47, 1.16], "La39": [1.09, 8.64, 0.48], "O49": [9.14, 5.8, -0.55], "O58": [3.89, 9.02, 11.56], "O61": [10.84, 8.37, 11.53], "O65": [6.23, 9.29, 0.78], "O83": [6.93, 0.94, 11.0], "O85": [6.37, 0.68, 8.17], "O87": [11.85, 4.0, 9.42], "O88": [1.78, 2.63, 11.02], "O89": [6.55, 9.14, 7.28]}}, {"charge": "−2", "unpaired_electrons": 0, "carriers": "some trapped elsewhere in the film", "lowest_of_the_charges_tried_at_fermi_levels": "above 4.72 eV", "formation_energy_in_hse06_ev": 15.22, "formation_energy_in_r2scan_ev": 14.03, "correction_included_in_hse06_ev": 0.51, "shortest_new_or_shortened_unbridged_contacts_between_the_films_cations": ["Al2–Al10 at 2.57 Å", "Al8–La28 at 3.53 Å"], "trapped_pairs": [{"what": "a pair of electrons", "mainly_on": [{"atom": "Al8", "share": 0.43, "from_where_the_vacancy_was_made_angstrom": 7.1, "bonds": "O at 1.79, O at 1.82, O at 1.85, La at 3.53 Å"}, {"atom": "La28", "share": 0.1, "from_where_the_vacancy_was_made_angstrom": 3.6, "bonds": "O at 2.36, O at 2.37, O at 2.40, O at 2.56, O at 2.70, O at 2.95, Al at 3.53 Å"}, {"atom": "La39", "share": 0.1, "from_where_the_vacancy_was_made_angstrom": 5.8, "bonds": "O at 2.38, O at 2.40, O at 2.46, O at 2.53, O at 2.56, O at 2.85 Å"}]}], "other_minima": [{"uncorrected_energy_over_this_in_hse06_ev": 0.46, "unpaired_electrons": 0}, {"uncorrected_energy_over_this_in_hse06_ev": 0.83, "unpaired_electrons": 0}, {"uncorrected_energy_over_this_in_hse06_ev": 0.93, "unpaired_electrons": 0, "carriers": "on or beside the defect"}], "unpaired_electrons_tried_in_either_method": [0], "starts": {"HSE06": 4, "r²SCAN": 20}, "largest_force_ev_per_angstrom": 0.026, "relaxed_positions_of_atoms_that_moved_over_0.15_angstrom": {"Al1": [11.89, 5.74, 2.0], "Al2": [7.58, 8.9, 8.83], "Al3": [3.8, 9.77, 9.89], "Al5": [9.49, 1.33, 1.49], "Al8": [1.98, 0.0, 2.65], "Al9": [10.97, 6.94, 10.98], "Al10": [7.46, 11.39, 9.48], "Al11": [1.05, 2.56, 1.22], "Al12": [5.57, 10.57, 7.35], "Al16": [11.21, 4.36, 7.97], "La24": [10.91, 3.31, 4.4], "La25": [10.14, 2.33, 10.09], "La28": [4.92, 11.0, 0.77], "La30": [2.43, 4.79, 10.09], "La33": [8.54, 9.53, 1.28], "La35": [8.12, 4.79, 1.38], "La36": [7.69, 8.33, 5.42], "La37": [5.04, 7.14, 0.03], "La38": [5.97, 3.04, 10.61], "La39": [1.27, 8.94, 0.56], "La40": [3.49, 1.77, 5.03], "O43": [9.09, 0.6, 8.78], "O46": [10.56, 2.83, 7.44], "O49": [9.02, 6.14, -0.46], "O50": [0.82, 5.37, 6.46], "O54": [10.86, 2.09, 2.32], "O58": [4.1, 8.96, 11.42], "O59": [9.57, 11.44, 0.11], "O60": [1.64, 3.21, 5.08], "O61": [10.83, 8.61, 11.58], "O65": [6.41, 9.15, 0.79], "O66": [1.89, 0.08, 4.47], "O67": [11.78, 6.26, 0.35], "O68": [5.5, 0.78, 3.25], "O70": [9.99, 8.16, 2.89], "O71": [1.53, 7.1, 2.08], "O73": [4.28, 9.69, 8.2], "O74": [3.32, 6.96, 9.46], "O76": [2.1, 1.76, 2.36], "O77": [0.4, 7.34, 8.98], "O80": [9.18, 8.36, 8.32], "O82": [7.82, 6.38, 3.4], "O83": [6.96, 0.87, 10.98], "O84": [3.39, 8.5, 4.02], "O85": [6.43, 0.6, 8.19], "O87": [11.78, 4.06, 9.56], "O88": [1.82, 2.57, 11.11], "O89": [6.64, 9.15, 7.26], "O90": [9.33, 2.7, 12.27], "O94": [2.44, 5.79, 4.23], "O98": [2.03, 9.48, 9.71], "O101": [1.22, 4.26, 1.75], "O102": [11.79, 10.23, 2.77], "O103": [3.7, 4.74, 6.63]}}]}